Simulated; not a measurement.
{"formula": "Cs2RbGaSb2", "space_group": "Ibam", "property": "Mössbauer parameters", "of": {"nucleus": "121Sb"}, "method": {"name": "r²SCAN+rVV10", "program": "dft", "known_error": "In our tests its isomer shifts missed 16 measured ones by 0.5 mm/s on average, and its quadrupole couplings missed 83 measured ones of various elements, three of them Sb's, by 10% in the median."}, "notes": ["The parameters are for atoms at rest. Velocities are for the γ ray of 37.13 keV. The coupling is eQVzz, for the ground level's tabulated quadrupole moment Q of −543 mb (Stone, IAEA, INDC(NDS)-0833, 2021).", "The isomer shift is against InSb, from the density at the nucleus by a straight line that is fitted to the measured shifts of 16 sites. In our tests that line put InSb itself at +0.47 mm/s, and not at zero. How well it ranks similar crystals hasn't been tested.", "Spin–orbit coupling is left out, which can move the gradients at and beside Sb. In our tests it moved some heavy elements' by next to nothing, and Bi's in Bi₂Se₃ by over half.", "The remaining notes are on the crystal's structure and ground state.", "Without spin–orbit coupling, a narrow gap in r²SCAN+rVV10 of a compound of Sb, Te, Hg or Tl can be too wide as well as too narrow."], "structure": {"cell": {"a": 8.478, "b": 16.101, "c": 7.387}, "sites": [["Cs", "8j", 0.2292, 0.3301, 0], ["Rb", "4a", 0, 0, 0.25], ["Ga", "4b", 0.5, 0, 0.25], ["Sb", "8j", 0.1755, 0.5878, 0]], "relaxed_in": "r²SCAN+rVV10", "starting_structure": "a calculated one from the Alexandria database"}, "values": {"sites": {"Sb": {"isomer_shift_mm_per_s": 0.48, "quadrupole_coupling_mm_per_s": 11.62, "Vzz_1e21_V_per_m2": -26.5, "asymmetry": 0.34, "Vzz_axis": "at 90° to its shortest bond (to Ga)"}}}, "ground_state": {"method": "r²SCAN+rVV10", "program": "dft", "energy_above_hull_meV_per_atom": 16, "magnetic_order": "none"}, "notes_on_the_results": {"notes": ["By Löwdin's projections, Sb's valence shell holds 1.57 s and 3.86 p electrons, of which the p orbital along the axis of Vzz holds 1.51 electrons, and the two across it 1.17 each on average. These counts move charge from anions to cations, so they compare only between sites with like neighbours, and to about 0.03 electron. In our tests such counts followed large changes of a gradient, but not always those of about 10%. In a few test crystals an s electron was worth about −19 mm/s of shift, and a p electron +1."]}, "run_times": {"this_property": ["r²SCAN+rVV10 single point with electric field gradients (12 atoms, 75 k-points): 50 s on 4 vCPUs (Intel Xeon).", "r²SCAN+rVV10 single point (12 atoms, 75 k-points): 61 s on 4 vCPUs (Intel Xeon).", "Together these used 7.4 vCPU-minutes."]}}